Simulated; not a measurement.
{"formula": "NaYTe4O10", "space_group": "P4_2/nbc", "property": "relaxed structure and ground state", "method": {"name": "revPBE+D3", "program": "dft", "in_general": "The crystal is relaxed with density functional theory in a plane-wave PAW code, using revPBE+D3, with spin. That is revPBE, a GGA functional, with the D3(BJ) correction for dispersion forces. DFT starts from a learned potential's guess (PET-MAD or PET-OMat) where that lies near the starting structure, and from the starting structure too where the guess goes far. A few collinear magnetic orders are tried wherever a moment survives, and the relaxation keeps the starting symmetry unless such an order lowers it. All this is at 0 K, for perfectly ordered crystals, without zero-point energy, spin–orbit coupling or a Hubbard U."}, "structure": {"origin_choice": 2, "cell": {"a": 8.946, "c": 13.532}, "sites": [["Na", "4c", 0.25, 0.25, 0.25], ["Y", "4a", 0.25, 0.25, 0], ["Te", "16k", 0.0349, 0.558, 0.1201], ["O", "8j", 0.5487, 0.5487, 0.25], ["O", "16k", 0.0258, 0.1278, 0.9479], ["O", "16k", 0.0915, 0.1729, 0.3723]], "relaxed_in": "revPBE+D3", "starting_structure": "a measured one from the Crystallography Open Database", "before_relaxation": {"space_group": "P4_2/nbc", "origin_choice": 2, "cell": {"a": 8.934, "c": 13.485}, "sites": [["Na", "4c", 0.25, 0.25, 0.25], ["Y", "4a", 0.25, 0.25, 0], ["Te", "16k", 0.0348, 0.5557, 0.1218], ["O", "8j", 0.5466, 0.5466, 0.25], ["O", "16k", 0.03, 0.1254, 0.9464], ["O", "16k", 0.0924, 0.1694, 0.3716]]}}, "values": {"volume_Å3_per_atom": 16.92, "density_g_per_cm3": 4.8, "formation_energy_eV_per_atom": -1.512, "band_gap_eV": 3.15, "least_direct_gap_eV": 3.15, "magnetic_order": "none"}, "measured": ["Measured at 298 K: a = 8.934 Å and c = 13.485 Å (Kim et al., Inorganic Chemistry, 2014; COD 4341953). The relaxed volume is 0.6% larger. In the measured cell, the relaxed fractional coordinates put every atom within 0.05 Å of its measured place."], "notes_on_the_results": {"notes": ["Relaxed NaYTe₄O₁₀: space group P4_2/nbc, 64 atoms in the primitive cell, 16.92 Å³ per atom, 4.80 g/cm³", "Neighbours: Na has 6 O (4 at 2.29 and 2 at 2.55 Å). Y has 8 O (4 at 2.34 and 4 at 2.39 Å). Te has 4 O (3 at 1.89 to 2.00 and 1 at 2.47 Å) [TeO₃ trigonal pyramid]. O1 has 2 Te at 2.00 Å (135° apart) and 1 Na at 2.55 Å. O2 has 2 Te at 1.90 and 2.47 Å and 1 Y at 2.39 Å. O3 has 1 Te at 1.89 Å, 1 Na at 2.29 Å and 1 Y at 2.34 Å. The shortest Na–Y distance is 3.38 Å.", "Formation energy: −1.512 eV per atom, from bcc Na (space group Im-3m), hcp Y (space group P6_3/mmc), trigonal Te (space group P3_121) and O₂ molecules.", "Magnetism: no moments survive from a start with parallel spins.", "Band gap (revPBE+D3): 3.15 eV, direct, at Γ. The valence bands are as high at a point near k = (0, 0, 0.22), to within 0.01 eV. Here k is in the reciprocal axes of the conventional cell."]}, "run_times": {"this_calculation": ["The learned potential PET-MAD, first guess at the structure, which DFT may not use (64 atoms): 19 s on 4 vCPUs (AMD EPYC).", "revPBE+D3 single point (64 atoms, 8 k-points, spin-polarised): 71 s on 4 vCPUs (AMD EPYC).", "revPBE+D3 single point (64 atoms, 36 k-points): 14 s on 16 vCPUs (AMD EPYC).", "revPBE+D3 relaxation (64 atoms, 8 k-points, 6 steps): 34 s on 16 vCPUs (AMD EPYC).", "revPBE+D3 single point with band energies, 2 runs (64 atoms, 8 k-points): 24 s (bands at 14 k-points) and 37 s (bands at 46 k-points) on 16 vCPUs (AMD EPYC).", "s-dftd3, D3 dispersion energies at several volumes (64 atoms): 1 s on 4 vCPUs (AMD EPYC).", "Together these used 35 vCPU-minutes."]}}